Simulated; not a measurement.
{"step": "CH3CH2CH2CH2* → CH3CH2CH2CH* + H*", "face": "TiN(100)", "about": "Part of a network of reactions for the thermal atomic layer deposition of TiN on itself. The slab was cut from the crystal at rev-vdW-DF2's lattice (a = 4.230 Å), and is 6.4 Å thick, with its lowest 50% of atoms held and N and Ti outermost. In rev-vdW-DF2 it had the lowest surface energy of 6 endings with the film's own formula, of 6 low-index faces that aren't polar, each in its smallest cell. In rev-vdW-DF2's tests of this slab with Cl, CO and an adatom, a finer k-mesh than the energies' moved an energy of adsorption by up to 0.03 eV (1.4%), a wider cell (where the site was the same) by 0.010 eV (0.5%), and more held layers by 0.12 eV (6.2%), where the percentages are of those energies' mean size. Its low work function can bring the program's warning of density in the vacuum, but 7.5 Å more vacuum moved the energies of NH₃, NH₂ and Br by under 0.001 eV (0.1% of their binding). Vibrations are taken on a rigid slab, so by the reduced mass the stretch of a bond to one of its N, other than H's, can be a quarter or more too low.", "method": "Plane-wave PAW DFT in our DFT code. rev-vdW-DF2 made the structures and vibrations, from starts that learned potentials proposed, and r²SCAN+rVV10, optB88-vdW and RPBE are single points on those structures. optB88-vdW is close kin to rev-vdW-DF2, so their agreement shows little, and RPBE has no dispersion, so it binds large fragments too weakly. A star marks what is adsorbed. Each fragment is alone in its cell on a clean face, where a film that grows is crowded and rough. Energies are electronic, with no zero-point energy unless they say so. The slab is Ti48N48, with its lowest 48 atoms held, in a cell of 1.07 nm² by 25 Å, with a dipole correction. Its k-mesh is 2×2 shifted for structures and 3×3 for energies, which are extrapolated from a Gaussian smearing of 0.2 eV. Each energy had a search for lower electronic states. rev-vdW-DF2's also tested for a magnet, and the other methods have spin only where it found one. Wavenumbers are with the slab held still, so by the reduced mass the stretch of a bond to one of its atoms is too low, by up to about half where that atom is much the lighter. Reactants and products are each at their lowest found, and apart, from runs that aren't among those timed here. Atoms count as bonded within 1.22 times the sum of their covalent radii plus 0.1 Å, and hollows of different stacking aren't told apart.", "search": "The learned potential PET-MAD began 18 scans and 40 guesses with the bonds half made, and refined the lowest, which it also tried at 24 other places. Another learned potential climbed from 32 copies of the lowest tops. DFT tried 4 of the lowest paths, and a lower one may exist. Moves between sites and conformers are taken to be faster than the step. One calculator jumped between all these structures, which is the likely cause of any warning on its trajectory's energy.", "known_errors": ["Against 15 barriers of small molecules on Ru, Rh, Ir and NiAl, derived from measurements (three are those of functionals that match molecular beams, one of them RPBE), the mean absolute error was 0.41 eV (46% of the mean size) in rev-vdW-DF2, 0.50 (55%) in r²SCAN+rVV10, 0.35 (39%) in optB88-vdW and 0.16 (18%) in RPBE. On average rev-vdW-DF2 put the 7 from the gas 0.56 eV (77%) too low, the 5 splittings on the surface 0.29 eV (31%) too low and the 3 recombinations 0.28 eV (22%) too high. In rev-vdW-DF2, 29 differences between them of over 0.2 eV (0.87 on average) were 58% off, and 86% had the right sign. So rev-vdW-DF2 missed our pass mark (0.2 eV and 25%, with differences under 50% off and 85% right in sign). RPBE met it. Trends between faces are barely tested. No measured case had a halogen, a precursor or a large ligand, or was on Mo or a silicide.", "A random 162 steps were searched again on PET-MAD alone, about three times as hard and from another seed. In rev-vdW-DF2 its top was over 0.1 eV lower (about 14% of a typical barrier) in 24, and that much higher in 11. Only 10 of the lower ones were converged saddles that lead to the products, and those were at most 0.5 eV lower.", "As a test of the program alone, VASP made r²SCAN+rVV10 single points on the same structures for 1099 steps of smaller fragments without spin. Its barriers differed from our DFT code's by a mean 0.004 eV (0.6% of their mean size), and by at most 0.03."], "outcome": "The top is a saddle that was converged on DFT's forces, with a negative curvature along its mode. DFT relaxations from its two sides gave the structures before and after it. Those could stop at 0.05 eV/Å, so either may be a shelf and no true minimum.", "top_above_the_reactants_eV": {"rev-vdW-DF2": 1.9, "r²SCAN+rVV10": 2.17, "optB88-vdW": 2.05, "RPBE": 2.19, "range": "0.29 eV, 14% of their mean size (0.27 eV without RPBE)"}, "reaction_energy_eV": {"rev-vdW-DF2": 1.34, "r²SCAN+rVV10": 1.41, "optB88-vdW": 1.42, "RPBE": 1.55, "range": "0.21 eV, 15% of their mean size (0.08 eV without RPBE)", "signs": "agree"}, "rates": {"about": "By transition-state theory, at kT/h over the highest in free energy of the top and the two sides, with no tunnelling, diffusion or count of equivalent paths. Where two fragments meet, a constant is per site, and is to be multiplied by both coverages. The adsorbate's atoms vibrate harmonically on a rigid slab, with imaginary modes and those under 50 cm⁻¹ raised to that, which understates the entropy of what is loosely bound.", "°C": [200, 300, 400], "forward": {"rev-vdW-DF2_zero_point_change_to_the_top_eV": -0.1, "rev-vdW-DF2_prefactor_over_the_top_at_300_°C_per_s": "2.7e+12", "log10_rate_constant_per_s": {"rev-vdW-DF2": [-6.8, -3.4, -1.0], "r²SCAN+rVV10": [-9.6, -5.8, -3.0], "optB88-vdW": [-8.4, -4.7, -2.1], "RPBE": [-9.9, -6.0, -3.2], "range": [3.1, 2.6, 2.2], "range_without_RPBE": [2.8, 2.4, 2.0]}}, "backward": {"rev-vdW-DF2_zero_point_change_to_the_top_eV": 0.01, "rev-vdW-DF2_prefactor_over_the_top_at_300_°C_per_s": "5.7e+12", "log10_rate_constant_per_s": {"rev-vdW-DF2": [6.7, 7.8, 8.6], "r²SCAN+rVV10": [4.7, 6.1, 7.1], "optB88-vdW": [5.9, 7.1, 8.0], "RPBE": [5.8, 7.0, 7.9], "range": [2.0, 1.7, 1.5], "range_without_RPBE": [2.0, 1.7, 1.5]}}}, "in_rev-vdW-DF2": {"apart": {"CH3CH2CH2CH2*": "C to 1 Ti", "CH3CH2CH2CH*": "C to 1 N and 2 Ti", "H*": "H to 1 Ti"}, "along_the_path": {"before": {"eV_against_the_top_on_the_structures_mesh": -1.03, "parting_C1–H3_Å": 1.13, "bonded": "C to 1 N and 1 Ti"}, "top": {"eV_against_the_top_on_the_structures_mesh": 0.0, "parting_C1–H3_Å": 1.84, "bonded": "C to 1 N and 2 Ti; H to 1 Ti (×2)"}, "after": {"eV_against_the_top_on_the_structures_mesh": -0.18, "parting_C1–H3_Å": 2.43, "bonded": "C to 1 N and 2 Ti; H to 1 Ti (×2)"}}, "at_the_top": {"bonds_to_the_slab_Å": {"C1–N(s)": [1.41], "C1–Ti(s)": [2.28, 2.54], "H2–Ti(s)": [2.12], "H3–Ti(s)": [1.81]}, "own_bonds_Å": {"C1–C4": 1.52, "C4–C7": 1.52, "C7–C10": 1.53}, "bader_charge_e": -0.13, "bader_charges_e": {"C1": 0.22, "C4": 0.05, "C7": 0.03, "C10": 0.03}, "work_function_eV": {"clean": 3.17, "with_it": 3.04}, "d_band_centre_of_the_bonded_atoms_when_clean_eV": 0.79, "largest_move_of_a_slab_atom_Å": 0.2, "wavenumbers_cm-1": "584i 48 83 115 169 181 251 269 360 475 605 688 746 795 871 902 1022 1069 1076 1099 1228 1272 1285 1324 1362 1405 1433 1444 1449 1452 1460 2616 2810 2868 2937 2945 2972 3005 3011", "structure_Å": "C1 0.00 0.00 1.48; H2 -0.14 1.09 1.74; H3 1.81 0.08 1.83; C4 -0.34 -0.81 2.72; H5 -1.44 -0.81 2.87; H6 0.08 -0.26 3.59; C7 0.17 -2.24 2.75; H8 1.24 -2.25 2.51; H9 -0.37 -2.85 1.99; C10 -0.09 -2.94 4.08; H11 0.27 -3.98 4.07; H12 -1.16 -2.96 4.32; H13 0.43 -2.41 4.90; Ti(s) -0.81 1.77 -0.15; Ti(s) 1.75 0.00 0.02; N(s) -0.39 -0.42 0.20"}}, "run_times": ["a search for a fragment's poses with the learned potential PET-MAD (109 atoms): 593 s on 16 vCPUs (Intel Xeon).", "a search for a step's saddles with the learned potential PET-MAD (109 atoms): 1,467 s on 16 vCPUs (AMD EPYC).", "rev-vdW-DF2 search for a saddle and its ends in our DFT code, with the learned potential PET-MAD choosing the steps, 2 runs (109 atoms): 362 to 795 s each on 16 vCPUs (AMD EPYC, Intel Xeon).", "rev-vdW-DF2 relaxation of a slab in our DFT code (96 atoms): 72 s on 16 vCPUs (Intel Xeon).", "rev-vdW-DF2 single point on a slab in our DFT code, with a search for lower electronic states, 3 runs (96 to 109 atoms): 53 to 372 s each on 16 vCPUs (AMD EPYC, Intel Xeon).", "r²SCAN+rVV10 single point on a slab in our DFT code, with a search for lower electronic states, 2 runs (96 to 109 atoms): 141 to 151 s each on 16 vCPUs (AMD EPYC).", "optB88-vdW single point on a slab in our DFT code, with a search for lower electronic states, 2 runs (96 to 109 atoms): 53 to 239 s each on 16 vCPUs (AMD EPYC, Intel Xeon).", "RPBE single point on a slab in our DFT code, with a search for lower electronic states, 2 runs (96 to 109 atoms): 53 to 125 s each on 16 vCPUs (AMD EPYC, Intel Xeon).", "searches for saddles and their ends with a learned potential, and not DFT (109 atoms): 31 s on one shared H100.", "rev-vdW-DF2 force constants of an adsorbate by finite differences in our DFT code, 3 runs (109 atoms): 444 to 655 s each on 16 vCPUs (AMD EPYC, Intel Xeon)."]}